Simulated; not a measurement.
{"formula": "C20H14F4O4", "space_group": "P-1", "property": "band gap", "method": {"name": "HSE06, without phonons or spin–orbit coupling, but for the values that name the coupling", "program": "dft", "known_error": ""}, "notes": ["Coordinates of k are in the reciprocal axes of the conventional cell."], "structure": {"cell": {"a": 3.679, "b": 9.643, "c": 12.06, "alpha": 72.04, "beta": 80.74, "gamma": 80.54}, "sites": [["C", "2i", -0.0053, 0.481, 0.0629], ["C", "2i", 0.0346, 0.7575, 0.2448], ["C", "2i", 0.0564, 0.1948, 0.5389], ["C", "2i", 0.1323, 0.6727, 0.4508], ["C", "2i", 0.1517, 0.1101, 0.7402], ["C", "2i", 0.1586, 0.3557, 0.1326], ["C", "2i", 0.1734, 0.6535, 0.3401], ["C", "2i", 0.1988, 0.0848, 0.6311], ["C", "2i", 0.2878, 0.9984, 0.8468], ["C", "2i", 0.3716, 0.2338, 0.0928], ["H", "2i", 0.0778, 0.7375, 0.1598], ["H", "2i", 0.0558, 0.9613, 0.913], ["H", "2i", 0.1598, 0.4397, 0.8948], ["H", "2i", 0.1333, 0.3399, 0.2263], ["H", "2i", 0.2442, 0.5906, 0.5247], ["H", "2i", 0.3423, 0.9831, 0.6176], ["H", "2i", 0.4599, 0.0464, 0.8876], ["O", "2i", 0.4266, 0.2237, 0.9931], ["O", "2i", 0.4966, 0.8735, 0.816], ["F", "2i", 0.1013, 0.1719, 0.4323], ["F", "2i", 0.3594, 0.526, 0.325]], "relaxed_in": "r²SCAN+rVV10", "starting_structure": "a measured one from the Crystallography Open Database"}, "values": {"band_gap_eV": 3.01, "gap_type": "indirect, but nearly direct", "valence_top_at": "zone-boundary point k = (0, 0.5, 0.5)", "conduction_bottom_at": "Γ", "least_direct_gap_eV": 3.03, "least_direct_gap_at": "Γ", "band_gap_with_spin_orbit_eV": 3.01}, "ground_state": {"method": "r²SCAN+rVV10", "program": "dft", "energy_above_hull_meV_per_atom": 296, "band_gap_eV": 2.18, "magnetic_order": "none"}, "notes_on_the_results": {"notes": ["Spin–orbit coupling doesn't change the gap in r²SCAN on this structure, and so is taken not to change HSE06's.", "The remaining notes are on the crystal's structure and ground state.", "Its volume ends 6% smaller than in the measured structure from which it began. The calculation leaves out thermal and zero-point expansion."]}, "run_times": {"this_property": ["HSE06 single point with band energies (42 atoms, 30 k-points, bands at 6 k-points): 24 s on 32 vCPUs (Intel Xeon).", "r²SCAN single point, 2 runs (42 atoms): 9 s (30 k-points) and 29 s (120 k-points) on 16 vCPUs (Intel Xeon).", "r²SCAN single point with band energies, 2 runs (42 atoms, 30 k-points): 19 s (bands at 36 k-points) and 33 s (bands at 106 k-points) on 16 vCPUs (Intel Xeon).", "r²SCAN+SOC single point with band energies (42 atoms, 30 k-points, with a search for the band edges over many further k-points): 33 s on 16 vCPUs (Intel Xeon).", "Together these used 46 vCPU-minutes.", "Of these, the runs added for a study of the band edges with spin–orbit coupling (methods run: r²SCAN, r²SCAN+SOC) used 33 vCPU-minutes.", "A calculation may also rest on runs that weren't added for it."]}}